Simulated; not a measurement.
{"pair": "Br–Te", "atomic_numbers": [35, 52], "series": ["Short-range repulsion between Br and another atom", "Short-range repulsion between Te and another atom"], "about": "The energy of two neutral atoms as they're pushed together, over that of the separate atoms in the same method. It sets how an ion scatters and slows in plasma etching, sputtering and implantation. Each value is that of the lowest electronic state found with the nuclei at rest. A real collision can be too fast to stay in that state, and can eject electrons, and in a solid the neighbours change the last few eV.", "method": "All-electron calculations in PySCF, spin-unrestricted, with scalar relativity (spin-free X2C), Gaussian nuclei, density fitting and no spin–orbit coupling. The basis is Dyall's uncontracted all-electron triple-zeta one, to which we added even-tempered diffuse functions, and d and f functions in its gaps. It has no counterpoise correction. Of the functionals, r²SCAN is the main one, and only ωB97M-V has a term for dispersion.", "search": "At each distance r²SCAN searched the spins and the numbers of filled σ, π, δ and φ orbitals, in the like double-zeta basis, with real orbitals and the symmetry C2v. It moved one electron at a time, tried the neighbouring distances' configurations and orbitals, and tried opposite spins on the two atoms. The other methods ranked up to twelve of its configurations within 2 eV of its lowest, in that basis. Its own lowest few and each of theirs were then run in the triple-zeta basis, where each method gives its lowest. They all start from r²SCAN's orbitals, so they can miss a state that it puts higher or lacks, as where Hartree–Fock would part the two spins further, or slide into another of the same symmetry. No solution's stability was tested, so one may be a saddle point, and too high. For each free atom, up to eight within 2 eV were run in every method. A d-block atom was also run from every high-spin filling of its s and d orbitals, and of their hybrids. Under about 100 eV, Hartree–Fock then made a like search of its own for the pair, and gives the lower of its two results. MP2 and CCSD(T) weren't run on that search's states.", "correlated_methods": "CCSD(T) is unrestricted MP2 in the triple-zeta basis, plus the difference between CCSD(T) and MP2 in the double-zeta one, without its highest empty orbitals. For the pair it's the lowest over the configurations that are lowest in r²SCAN, ωB97M-V or MP2. A run with an amplitude over 0.6 has broken down, and isn't counted, for the pair or for an atom. CCSD(T) also needs the same Hartree–Fock determinant in both bases. So under 100 eV it isn't given where a jump in the difference between their MP2 correlation energies suggests otherwise, as at about 0.2% of points. MP2 and CCSD(T) correlate the outer 33 of the 87 electrons, and are given only at distances where a gap still lies between those and the rest. In MP2 tests of four heavy pairs that freeze shallow shells, that raised the repulsion by up to 4% at 20 to 110 eV, and by up to 16% at a few eV.", "formulas": "ZBL, Kr–C and Molière aren't calculations of this pair. They're the general screened Coulomb formulas that simulators of sputtering and implantation use, with the last two on Firsov's screening length, as in SDTrimSP's manual (Mutzke et al., report IPP 2019-02).", "numerical_checks": "A sample of 89 pairs was searched again, about twice as widely. Atoms with open d shells are the hardest to search, and there is one such atom in 39 of those pairs, and two in 14. Of the sample's 1845 distances, the second search was over 0.05 eV lower at 5 (at worst by 0.08 eV, for Mg–La at 2.2 Å, or 4% of its energy of 2.11 eV), and the first at 4 (at worst by 0.12 eV, for Br–Zr at 2 Å, or 7.1% of its energy of -1.67 eV). At 24 test geometries of 12 pairs, a much finer grid, exact integrals on the same density, and dropping fewer nearly dependent functions each moved r²SCAN's repulsion by at most 0.004 eV, and at most 0.7%.", "lab_check": "This sort of pair hasn't been checked against measurements, which we have only for pairs of noble gases. Pairs of noble gases missed our check against 26 curves of 14 pairs, which were fitted to the scattering of fast beams between 1954 and 1974, and mostly come from one review (Leonas, Sov. Phys. Usp. 15, 266 (1973)). At the middles of those curves, from 0.4 to 78 eV, r²SCAN's closest approach is off by a mean 5.4% (the mark was 5%, the signed mean is +3.7% and the worst 13%), CCSD(T)'s by 5.4% and the ZBL formula's by 9.7%. In its changes between pairs, of a mean 0.61 Å, r²SCAN is off by 21% (the mark was a third), with the right sign in 219 of the 222 over 0.1 Å.", "free_atoms_in_r²SCAN": {"Br": {"spin": 1, "highest_filled_level_eV": -7.75}, "Te": {"spin": 2, "highest_filled_level_eV": -5.5}}, "energies_eV": [{"distance_Å": 0.3, "r²SCAN": 10716.0, "LDA": 10688.9, "PBE0": 10709.3, "ωB97M-V": 10715.8, "Hartree–Fock": 10728.8, "ZBL": 11068.6, "Kr–C": 10506.1, "Molière": 11165.8}, {"distance_Å": 0.35, "r²SCAN": 7305.7, "LDA": 7282.6, "PBE0": 7301.0, "ωB97M-V": 7306.5, "Hartree–Fock": 7321.0, "MP2": 7318.8, "CCSD(T)": 7319.5, "ZBL": 7410.9, "Kr–C": 7023.5, "Molière": 7810.5}, {"distance_Å": 0.4, "r²SCAN": 5111.6, "LDA": 5093.0, "PBE0": 5108.0, "ωB97M-V": 5112.5, "Hartree–Fock": 5125.4, "MP2": 5123.2, "CCSD(T)": 5123.8, "ZBL": 5135.8, "Kr–C": 4848.4, "Molière": 5633.8}, {"distance_Å": 0.45, "r²SCAN": 3605.4, "LDA": 3590.4, "PBE0": 3603.0, "ωB97M-V": 3606.5, "Hartree–Fock": 3617.3, "ZBL": 3658.7, "Kr–C": 3434.8, "Molière": 4153.5}, {"distance_Å": 0.5, "r²SCAN": 2628.2, "LDA": 2615.3, "PBE0": 2626.4, "ωB97M-V": 2629.4, "Hartree–Fock": 2639.4, "ZBL": 2665.5, "Kr–C": 2486.2, "Molière": 3111.7}, {"distance_Å": 0.6, "r²SCAN": 1505.7, "LDA": 1496.1, "PBE0": 1504.4, "ωB97M-V": 1507.3, "Hartree–Fock": 1514.8, "ZBL": 1490.7, "Kr–C": 1371.5, "Molière": 1806.9}, {"distance_Å": 0.7, "r²SCAN": 909.8, "LDA": 902.0, "PBE0": 908.9, "ωB97M-V": 911.0, "Hartree–Fock": 918.0, "ZBL": 878.7, "Kr–C": 797.7, "Molière": 1082.7}, {"distance_Å": 0.8, "r²SCAN": 553.7, "LDA": 547.4, "PBE0": 553.0, "ωB97M-V": 554.7, "Hartree–Fock": 560.5, "MP2": 555.0, "CCSD(T)": 556.1, "ZBL": 538.5, "Kr–C": 482.3, "Molière": 663.0}, {"distance_Å": 0.9, "r²SCAN": 342.7, "LDA": 337.9, "PBE0": 342.2, "ωB97M-V": 343.5, "Hartree–Fock": 347.8, "MP2": 342.7, "CCSD(T)": 343.7, "ZBL": 340.3, "Kr–C": 300.0, "Molière": 412.6}, {"distance_Å": 1.0, "r²SCAN": 219.7, "LDA": 215.8, "PBE0": 219.4, "ωB97M-V": 220.3, "Hartree–Fock": 223.9, "MP2": 219.1, "CCSD(T)": 220.1, "ZBL": 220.6, "Kr–C": 190.7, "Molière": 260.0}, {"distance_Å": 1.1, "r²SCAN": 145.3, "LDA": 141.9, "PBE0": 145.0, "ωB97M-V": 145.8, "Hartree–Fock": 149.0, "MP2": 144.6, "CCSD(T)": 145.5, "ZBL": 146.2, "Kr–C": 123.1, "Molière": 165.5}, {"distance_Å": 1.2, "r²SCAN": 97.75, "LDA": 94.86, "PBE0": 97.53, "ωB97M-V": 98.18, "Hartree–Fock": 101.2, "MP2": 97.07, "CCSD(T)": 97.98, "ZBL": 98.78, "Kr–C": 80.51, "Molière": 106.2}, {"distance_Å": 1.3, "r²SCAN": 65.95, "LDA": 63.4, "PBE0": 65.75, "ωB97M-V": 66.29, "Hartree–Fock": 69.08, "MP2": 65.32, "CCSD(T)": 66.18, "ZBL": 67.95, "Kr–C": 53.14, "Molière": 68.67}, {"distance_Å": 1.4, "r²SCAN": 44.03, "LDA": 41.79, "PBE0": 43.85, "ωB97M-V": 44.3, "Hartree–Fock": 46.86, "MP2": 43.48, "CCSD(T)": 44.25, "ZBL": 47.51, "Kr–C": 35.35, "Molière": 44.65}, {"distance_Å": 1.5, "r²SCAN": 28.77, "LDA": 26.82, "PBE0": 28.62, "ωB97M-V": 29.0, "Hartree–Fock": 31.32, "MP2": 28.31, "CCSD(T)": 29.0, "ZBL": 33.72, "Kr–C": 23.66, "Molière": 29.18}, {"distance_Å": 1.6, "r²SCAN": 18.18, "LDA": 16.48, "PBE0": 18.06, "ωB97M-V": 18.37, "Hartree–Fock": 20.48, "MP2": 17.82, "CCSD(T)": 18.41, "ZBL": 24.26, "Kr–C": 15.92, "Molière": 19.16}, {"distance_Å": 1.8, "r²SCAN": 5.919, "LDA": 4.593, "PBE0": 5.847, "ωB97M-V": 6.077, "Hartree–Fock": 7.86, "MP2": 5.734, "CCSD(T)": 6.171, "ZBL": 13.01, "Kr–C": 7.301, "Molière": 8.349}, {"distance_Å": 2.0, "r²SCAN": 0.399, "LDA": -0.697, "PBE0": 0.365, "ωB97M-V": 0.546, "Hartree–Fock": 2.124, "MP2": 0.355, "CCSD(T)": 0.67, "ZBL": 7.253, "Kr–C": 3.393, "Molière": 3.685}, {"distance_Å": 2.2, "r²SCAN": -1.841, "LDA": -2.796, "PBE0": -1.843, "ωB97M-V": -1.685, "Hartree–Fock": -0.23, "MP2": -1.775, "CCSD(T)": -1.556, "ZBL": 4.17, "Kr–C": 1.593, "Molière": 1.642}, {"distance_Å": 2.4, "r²SCAN": -2.51, "LDA": -3.375, "PBE0": -2.481, "ωB97M-V": -2.329, "Hartree–Fock": -0.951, "MP2": -2.36, "CCSD(T)": -2.222, "ZBL": 2.455, "Kr–C": 0.754, "Molière": 0.738}], "closest_approach": {"about": "The turning point of a head-on collision with that energy in the centre-of-mass frame, by interpolating each method's energies.", "values": [{"energy_eV": 1, "distance_Å": {"r²SCAN": 1.967, "LDA": 1.914, "PBE0": 1.965, "ωB97M-V": 1.974, "Hartree–Fock": 2.071, "MP2": 1.963, "CCSD(T)": 1.981, "ZBL": 2.754, "Kr–C": 2.324, "Molière": 2.324}, "formulas'_errors_in_%_of_r²SCAN's_distance": {"ZBL": 40.1, "Kr–C": 18.2, "Molière": 18.2}, "of_the_methods_but_Hartree–Fock": {"spread_in_%_of_r²SCAN's_distance": 3.4, "against_ZBL": "all stop the atoms closer together"}}, {"energy_eV": 3, "distance_Å": {"r²SCAN": 1.884, "LDA": 1.845, "PBE0": 1.883, "ωB97M-V": 1.89, "Hartree–Fock": 1.956, "MP2": 1.88, "CCSD(T)": 1.894, "ZBL": 2.323, "Kr–C": 2.032, "Molière": 2.051}, "formulas'_errors_in_%_of_r²SCAN's_distance": {"ZBL": 23.3, "Kr–C": 7.8, "Molière": 8.8}, "of_the_methods_but_Hartree–Fock": {"spread_in_%_of_r²SCAN's_distance": 2.6, "against_ZBL": "all stop the atoms closer together"}}, {"energy_eV": 10, "distance_Å": {"r²SCAN": 1.714, "LDA": 1.689, "PBE0": 1.713, "ωB97M-V": 1.717, "Hartree–Fock": 1.753, "MP2": 1.71, "CCSD(T)": 1.719, "ZBL": 1.889, "Kr–C": 1.719, "Molière": 1.756}, "formulas'_errors_in_%_of_r²SCAN's_distance": {"ZBL": 10.2, "Kr–C": 0.3, "Molière": 2.4}, "of_the_methods_but_Hartree–Fock": {"spread_in_%_of_r²SCAN's_distance": 1.7, "against_ZBL": "all stop the atoms closer together"}}, {"energy_eV": 30, "distance_Å": {"r²SCAN": 1.49, "LDA": 1.475, "PBE0": 1.489, "ωB97M-V": 1.492, "Hartree–Fock": 1.51, "MP2": 1.487, "CCSD(T)": 1.492, "ZBL": 1.535, "Kr–C": 1.441, "Molière": 1.493}, "formulas'_errors_in_%_of_r²SCAN's_distance": {"ZBL": 3.0, "Kr–C": -3.3, "Molière": 0.2}, "of_the_methods_but_Hartree–Fock": {"spread_in_%_of_r²SCAN's_distance": 1.1, "against_ZBL": "all stop the atoms closer together"}}, {"energy_eV": 100, "distance_Å": {"r²SCAN": 1.194, "LDA": 1.187, "PBE0": 1.194, "ωB97M-V": 1.195, "Hartree–Fock": 1.203, "MP2": 1.192, "CCSD(T)": 1.195, "ZBL": 1.197, "Kr–C": 1.149, "Molière": 1.214}, "formulas'_errors_in_%_of_r²SCAN's_distance": {"ZBL": 0.2, "Kr–C": -3.8, "Molière": 1.6}, "of_the_methods_but_Hartree–Fock": {"spread_in_%_of_r²SCAN's_distance": 0.7, "against_ZBL": "all stop the atoms closer together"}}, {"energy_eV": 300, "distance_Å": {"r²SCAN": 0.929, "LDA": 0.926, "PBE0": 0.929, "ωB97M-V": 0.93, "Hartree–Fock": 0.933, "MP2": 0.929, "CCSD(T)": 0.93, "ZBL": 0.929, "Kr–C": 0.9, "Molière": 0.969}, "formulas'_errors_in_%_of_r²SCAN's_distance": {"ZBL": -0.1, "Kr–C": -3.1, "Molière": 4.3}, "of_the_methods_but_Hartree–Fock": {"spread_in_%_of_r²SCAN's_distance": 0.4, "against_ZBL": "they disagree on the sign"}}, {"energy_eV": 1000, "distance_Å": {"r²SCAN": 0.681, "LDA": 0.679, "PBE0": 0.681, "ωB97M-V": 0.681, "Hartree–Fock": 0.683, "ZBL": 0.675, "Kr–C": 0.657, "Molière": 0.716}, "formulas'_errors_in_%_of_r²SCAN's_distance": {"ZBL": -0.9, "Kr–C": -3.5, "Molière": 5.1}, "of_the_methods_but_Hartree–Fock": {"spread_in_%_of_r²SCAN's_distance": 0.3, "against_ZBL": "all stop the atoms farther apart"}}, {"energy_eV": 3000, "distance_Å": {"r²SCAN": 0.4785, "LDA": 0.4778, "PBE0": 0.4784, "ωB97M-V": 0.4786, "Hartree–Fock": 0.4791, "ZBL": 0.481, "Kr–C": 0.4706, "Molière": 0.506}, "formulas'_errors_in_%_of_r²SCAN's_distance": {"ZBL": 0.5, "Kr–C": -1.7, "Molière": 5.8}, "of_the_methods_but_Hartree–Fock": {"spread_in_%_of_r²SCAN's_distance": 0.2, "against_ZBL": "all stop the atoms closer together"}}]}, "momentum_transfer_cross_section": {"about": "The classical scattering integral of 1 − cos θ over the impact area, at that energy in the centre-of-mass frame, by our own quadrature. A calculated curve counts only where it's positive, so the pair's attraction is left out. The nuclear stopping is the energy that the moving atom loses to one at rest, integrated over the impact area, and so is that area times half its loss in a head-on collision. It's for the elements' mean masses, and leaves out electronic stopping.", "values": [{"energy_eV": 100, "area_Å²": {"r²SCAN": 5.23, "LDA": 5.16, "PBE0": 5.22, "ωB97M-V": 5.24, "Hartree–Fock": 5.32, "MP2": 5.21, "CCSD(T)": 5.24, "ZBL": 5.22, "Kr–C": 4.76, "Molière": 5.24}, "formulas'_errors_in_%_of_r²SCAN's_area": {"ZBL": -0.2, "Kr–C": -9.0, "Molière": 0.2}, "nuclear_stopping": {"Br on Te": {"energy_in_the_laboratory_eV": 163, "eV_Å²": {"r²SCAN": 403.0, "ZBL": 402.0}}, "Te on Br": {"energy_in_the_laboratory_eV": 260, "eV_Å²": {"r²SCAN": 643.0, "ZBL": 642.0}}}}, {"energy_eV": 300, "area_Å²": {"r²SCAN": 3.24, "LDA": 3.22, "PBE0": 3.24, "ωB97M-V": 3.25, "Hartree–Fock": 3.27, "MP2": 3.24, "CCSD(T)": 3.24, "ZBL": 3.21, "Kr–C": 3.01, "Molière": 3.44}, "formulas'_errors_in_%_of_r²SCAN's_area": {"ZBL": -0.9, "Kr–C": -7.2, "Molière": 6.0}, "nuclear_stopping": {"Br on Te": {"energy_in_the_laboratory_eV": 488, "eV_Å²": {"r²SCAN": 749.0, "ZBL": 742.0}}, "Te on Br": {"energy_in_the_laboratory_eV": 779, "eV_Å²": {"r²SCAN": 1200.0, "ZBL": 1190.0}}}}, {"energy_eV": 1000, "area_Å²": {"r²SCAN": 1.79, "LDA": 1.78, "PBE0": 1.79, "ωB97M-V": 1.79, "Hartree–Fock": 1.8, "ZBL": 1.76, "Kr–C": 1.67, "Molière": 1.97}, "formulas'_errors_in_%_of_r²SCAN's_area": {"ZBL": -1.8, "Kr–C": -7.0, "Molière": 9.9}, "nuclear_stopping": {"Br on Te": {"energy_in_the_laboratory_eV": 1626, "eV_Å²": {"r²SCAN": 1380.0, "ZBL": 1350.0}}, "Te on Br": {"energy_in_the_laboratory_eV": 2597, "eV_Å²": {"r²SCAN": 2200.0, "ZBL": 2160.0}}}}, {"energy_eV": 3000, "area_Å²": {"r²SCAN": 0.934, "LDA": 0.93, "PBE0": 0.933, "ωB97M-V": 0.934, "Hartree–Fock": 0.937, "ZBL": 0.931, "Kr–C": 0.888, "Molière": 1.05}, "formulas'_errors_in_%_of_r²SCAN's_area": {"ZBL": -0.3, "Kr–C": -4.9, "Molière": 12.2}, "nuclear_stopping": {"Br on Te": {"energy_in_the_laboratory_eV": 4879, "eV_Å²": {"r²SCAN": 2160.0, "ZBL": 2150.0}}, "Te on Br": {"energy_in_the_laboratory_eV": 7791, "eV_Å²": {"r²SCAN": 3440.0, "ZBL": 3430.0}}}}]}, "electronic_states": {"about": "In r²SCAN. The screening is the energy as a share of the bare nuclei's repulsion. The spin is the excess of electrons with one spin over those with the other, or 2S. Where S² is well over S(S + 1), the determinant mixes several spin states, and its spin needn't be the true ground state's. Other methods' spins are given where their lowest configuration's differs. A dipole is positive if the second atom's end is. The next configuration's energy is over the lowest's, and is given only where one that was run lies within 1 eV. It has to differ in its numbers of σ, π, δ or φ electrons, or of doubly filled orbitals.", "values": [{"distance_Å": 0.3, "screening": 0.123, "electrons": "32 σ, 38 π, 13 δ, 4 φ", "spin": 3, "S²": 3.77, "highest_filled_level_eV": -4.01, "dipole_D": -3.58, "next_configuration_eV": 0.63, "starts_tried": 22}, {"distance_Å": 0.35, "screening": 0.0976, "electrons": "32 σ, 37 π, 14 δ, 4 φ", "spin": 3, "S²": 3.76, "highest_filled_level_eV": -2.58, "dipole_D": -2.41, "next_configuration_eV": 0.82, "starts_tried": 18}, {"distance_Å": 0.4, "screening": 0.078, "electrons": "33 σ, 36 π, 14 δ, 4 φ", "spin": 3, "S²": 3.75, "highest_filled_level_eV": -2.05, "dipole_D": -1.74, "next_configuration_eV": 0.56, "starts_tried": 26}, {"distance_Å": 0.45, "screening": 0.0619, "electrons": "34 σ, 36 π, 14 δ, 3 φ", "spin": 3, "S²": 3.75, "highest_filled_level_eV": -3.2, "dipole_D": -3.04, "starts_tried": 25}, {"distance_Å": 0.5, "screening": 0.0501, "electrons": "35 σ, 36 π, 14 δ, 2 φ", "spin": 5, "S²": 8.76, "highest_filled_level_eV": -2.99, "dipole_D": -1.24, "next_configuration_eV": 0.57, "starts_tried": 31}, {"distance_Å": 0.6, "screening": 0.0345, "electrons": "35 σ, 38 π, 14 δ", "spin": 5, "S²": 8.76, "highest_filled_level_eV": -3.59, "dipole_D": -0.9, "spin_in_other_methods": {"ωB97M-V": 3}, "next_configuration_eV": 0.35, "starts_tried": 27}, {"distance_Å": 0.7, "screening": 0.0243, "electrons": "36 σ, 38 π, 13 δ", "spin": 3, "S²": 3.76, "highest_filled_level_eV": -2.93, "dipole_D": -2.03, "spin_in_other_methods": {"LDA": 1, "ωB97M-V": 1}, "next_configuration_eV": 0.13, "starts_tried": 21}, {"distance_Å": 0.8, "screening": 0.0169, "electrons": "36 σ, 39 π, 12 δ", "spin": 1, "S²": 0.76, "highest_filled_level_eV": -2.92, "dipole_D": -2.36, "next_configuration_eV": 0.85, "starts_tried": 14}, {"distance_Å": 0.9, "screening": 0.0118, "electrons": "36 σ, 39 π, 12 δ", "spin": 1, "S²": 0.76, "highest_filled_level_eV": -3.01, "dipole_D": -2.03, "starts_tried": 14}, {"distance_Å": 1.0, "screening": 0.00838, "electrons": "36 σ, 39 π, 12 δ", "spin": 1, "S²": 0.76, "highest_filled_level_eV": -3.16, "dipole_D": -1.99, "starts_tried": 14}, {"distance_Å": 1.1, "screening": 0.0061, "electrons": "36 σ, 39 π, 12 δ", "spin": 1, "S²": 0.76, "highest_filled_level_eV": -3.3, "dipole_D": -2.09, "starts_tried": 14}, {"distance_Å": 1.2, "screening": 0.00448, "electrons": "36 σ, 39 π, 12 δ", "spin": 1, "S²": 0.76, "highest_filled_level_eV": -3.42, "dipole_D": -2.2, "starts_tried": 12}, {"distance_Å": 1.3, "screening": 0.00327, "electrons": "36 σ, 39 π, 12 δ", "spin": 1, "S²": 0.76, "highest_filled_level_eV": -3.53, "dipole_D": -2.24, "starts_tried": 8}, {"distance_Å": 1.4, "screening": 0.00235, "electrons": "36 σ, 39 π, 12 δ", "spin": 1, "S²": 0.76, "highest_filled_level_eV": -3.65, "dipole_D": -2.19, "starts_tried": 8}, {"distance_Å": 1.5, "screening": 0.00165, "electrons": "36 σ, 39 π, 12 δ", "spin": 1, "S²": 0.76, "highest_filled_level_eV": -3.79, "dipole_D": -2.06, "starts_tried": 8}, {"distance_Å": 1.6, "screening": 0.00111, "electrons": "36 σ, 39 π, 12 δ", "spin": 1, "S²": 0.76, "highest_filled_level_eV": -3.95, "dipole_D": -1.86, "starts_tried": 7}, {"distance_Å": 1.8, "screening": 0.000407, "electrons": "36 σ, 39 π, 12 δ", "spin": 1, "S²": 0.76, "highest_filled_level_eV": -4.33, "dipole_D": -1.34, "starts_tried": 5}, {"distance_Å": 2.0, "screening": 3.04e-05, "electrons": "36 σ, 39 π, 12 δ", "spin": 1, "S²": 0.76, "highest_filled_level_eV": -4.72, "dipole_D": -0.72, "starts_tried": 5}, {"distance_Å": 2.2, "screening": -0.000155, "electrons": "36 σ, 39 π, 12 δ", "spin": 1, "S²": 0.76, "highest_filled_level_eV": -5.09, "dipole_D": -0.03, "starts_tried": 8}, {"distance_Å": 2.4, "screening": -0.00023, "electrons": "36 σ, 39 π, 12 δ", "spin": 1, "S²": 0.76, "highest_filled_level_eV": -5.42, "dipole_D": 0.67, "starts_tried": 9}]}, "convergence_with_the_basis": [{"distance_Å": 0.5, "r²SCAN_eV": {"double_zeta": 2654.5, "triple_zeta": 2628.2, "quadruple_zeta": 2622.0}, "triple_over_quadruple_in_%": 0.2}, {"distance_Å": 0.9, "r²SCAN_eV": {"double_zeta": 345.6, "triple_zeta": 342.7, "quadruple_zeta": 341.9}, "triple_over_quadruple_in_%": 0.3}, {"distance_Å": 1.5, "r²SCAN_eV": {"double_zeta": 28.95, "triple_zeta": 28.77, "quadruple_zeta": 28.66}, "triple_over_quadruple_in_%": 0.4}, {"distance_Å": 1.8, "r²SCAN_eV": {"double_zeta": 5.972, "triple_zeta": 5.919, "quadruple_zeta": 5.868}, "triple_over_quadruple_in_%": 0.9}], "against_VASP": {"about": "How close VASP's PAW files can come. These are other runs than those above: r²SCAN without spin and with Fermi smearing of 0.3 eV, for the pair and its atoms, so that both codes treat spin and occupations alike. The values are free energies. VASP had its PBE-made files, a cubic box of 11 Å and the stated cutoff. Its error is against PySCF with all electrons, and includes those of its frozen cores, its overlapping spheres, its cutoff and its box, and that of PySCF's basis. The box's reached 3.5% in tests with Cs, at 3 eV. VASP's error is given as a percentage only where the all-electron repulsion is over 3 eV. A null is a run that didn't converge or finish, as VASP's may not where its spheres overlap far.", "values": [{"distance_Å": 1.0, "all_electrons_eV": 219.7, "VASP_eV": {"Br and Te at 400 eV": 198.1, "Br_GW and Te_sv_GW at 900 eV": 182.5}, "error_in_%": {"Br and Te at 400 eV": -9.8, "Br_GW and Te_sv_GW at 900 eV": -16.9}}, {"distance_Å": 1.1, "all_electrons_eV": 145.2, "VASP_eV": {"Br and Te at 400 eV": 147.5, "Br_GW and Te_sv_GW at 900 eV": 127.0}, "error_in_%": {"Br and Te at 400 eV": 1.6, "Br_GW and Te_sv_GW at 900 eV": -12.6}}, {"distance_Å": 1.2, "all_electrons_eV": 97.69, "VASP_eV": {"Br and Te at 400 eV": 106.0, "Br_GW and Te_sv_GW at 900 eV": 90.05}, "error_in_%": {"Br and Te at 400 eV": 8.5, "Br_GW and Te_sv_GW at 900 eV": -7.8}}, {"distance_Å": 1.3, "all_electrons_eV": 65.89, "VASP_eV": {"Br and Te at 400 eV": 73.03, "Br_GW and Te_sv_GW at 900 eV": 63.51}, "error_in_%": {"Br and Te at 400 eV": 10.8, "Br_GW and Te_sv_GW at 900 eV": -3.6}}, {"distance_Å": 1.4, "all_electrons_eV": 43.96, "VASP_eV": {"Br and Te at 400 eV": 48.4, "Br_GW and Te_sv_GW at 900 eV": 43.62}, "error_in_%": {"Br and Te at 400 eV": 10.1, "Br_GW and Te_sv_GW at 900 eV": -0.8}}, {"distance_Å": 1.5, "all_electrons_eV": 28.7, "VASP_eV": {"Br and Te at 400 eV": 31.01, "Br_GW and Te_sv_GW at 900 eV": 28.83}, "error_in_%": {"Br and Te at 400 eV": 8.0, "Br_GW and Te_sv_GW at 900 eV": 0.4}}, {"distance_Å": 1.6, "all_electrons_eV": 18.11, "VASP_eV": {"Br and Te at 400 eV": 19.18, "Br_GW and Te_sv_GW at 900 eV": 18.2}, "error_in_%": {"Br and Te at 400 eV": 5.9, "Br_GW and Te_sv_GW at 900 eV": 0.5}}, {"distance_Å": 1.8, "all_electrons_eV": 5.848, "VASP_eV": {"Br and Te at 400 eV": 6.036, "Br_GW and Te_sv_GW at 900 eV": 5.816}, "error_in_%": {"Br and Te at 400 eV": 3.2, "Br_GW and Te_sv_GW at 900 eV": -0.6}}, {"distance_Å": 2.0, "all_electrons_eV": 0.333, "VASP_eV": {"Br and Te at 400 eV": 0.338, "Br_GW and Te_sv_GW at 900 eV": 0.29}}, {"distance_Å": 2.2, "all_electrons_eV": -1.897, "VASP_eV": {"Br and Te at 400 eV": -1.917, "Br_GW and Te_sv_GW at 900 eV": -1.93}}]}, "run_times": ["a free atom's levels in PySCF, in r²SCAN and then Hartree–Fock, to choose its frozen core, 2 runs (1 atoms): 5 s each on 16 vCPUs (AMD EPYC).", "all-electron runs of a free atom in PySCF: a search of its configurations in r²SCAN, and then LDA, PBE0, ωB97M-V, Hartree–Fock, MP2 and CCSD(T), 2 runs (1 atoms): 13 to 67 s each on 16 vCPUs (AMD EPYC).", "all-electron runs of the pair at each distance in PySCF: a search of its configurations in r²SCAN, and then LDA, PBE0, ωB97M-V, Hartree–Fock, MP2 and CCSD(T) (2 atoms): 3,838 s on 32 vCPUs (AMD EPYC).", "a search of the pair's configurations, in all-electron Hartree–Fock in PySCF (2 atoms): 1,089 s on 16 vCPUs (AMD EPYC).", "all-electron r²SCAN single points without spin in PySCF, of the pair and its atoms (2 atoms): 124 s on 16 vCPUs (AMD EPYC)."]}